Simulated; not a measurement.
{"formula": "K2Zr(C2O4)3·2H2O", "space_group": "C2/c", "property": "electric field gradients and quadrupole couplings", "method": {"name": "r²SCAN+rVV10", "program": "dft", "known_error": "In our tests on 74 crystals, 83 quadrupole couplings of various elements lay typically 10% from the measured ones, and within 25% four times in five, though small ones can be far off."}, "notes": ["The gradients are for atoms at rest. Vzz is the tensor's principal value of largest size. A coupling is the size of eQVzz/h, for the isotope's tabulated quadrupole moment Q (Stone, IAEA, INDC(NDS)-0833, 2021). A site's number counts its element's sites in the structure's order.", "Our tests had no ²H. Where water or a CH₃, NH₃ or NH₄ group turns, a measured coupling is an average, and can be far smaller.", "The remaining notes are on the crystal's structure and ground state.", "The gap in r²SCAN+rVV10 is typically 20 to 30% too narrow, by our tests."], "caution": "Some of these results are doubtful; see the notes after them.", "values": {"sites": {"K": {"Vzz_1e21_V_per_m2": 0.96, "asymmetry": 0.44, "Vzz_axis": "at 90° to its shortest bond (to O)", "isotope": "39K", "quadrupole_coupling_size_MHz": 1.4, "highest_NQR_line_MHz": 0.724}, "Zr": {"Vzz_1e21_V_per_m2": -3.99, "asymmetry": 0.5, "isotope": "91Zr", "quadrupole_coupling_size_MHz": 17.0, "highest_NQR_line_MHz": 4.88}, "H1": {"Vzz_1e21_V_per_m2": 3.77, "asymmetry": 0.12, "isotope": "2H", "quadrupole_coupling_size_MHz": 0.26, "highest_NQR_line_MHz": 0.203}, "H2": {"Vzz_1e21_V_per_m2": 3.74, "asymmetry": 0.12, "isotope": "2H", "quadrupole_coupling_size_MHz": 0.258, "highest_NQR_line_MHz": 0.201}, "C1": {"Vzz_1e21_V_per_m2": 3.78, "asymmetry": 0.34}, "C2": {"Vzz_1e21_V_per_m2": 3.69, "asymmetry": 0.52}, "C3": {"Vzz_1e21_V_per_m2": 3.63, "asymmetry": 0.56}, "O1": {"Vzz_1e21_V_per_m2": 9.96, "asymmetry": 0.85, "isotope": "17O", "quadrupole_coupling_size_MHz": 6.17, "highest_NQR_line_MHz": 1.67}, "O2": {"Vzz_1e21_V_per_m2": -11.1, "asymmetry": 0.74, "isotope": "17O", "quadrupole_coupling_size_MHz": 6.88, "highest_NQR_line_MHz": 1.9}, "O3": {"Vzz_1e21_V_per_m2": -11.2, "asymmetry": 0.5, "isotope": "17O", "quadrupole_coupling_size_MHz": 6.95, "highest_NQR_line_MHz": 1.99}, "O4": {"Vzz_1e21_V_per_m2": -14.4, "asymmetry": 0.11, "isotope": "17O", "quadrupole_coupling_size_MHz": 8.89, "highest_NQR_line_MHz": 2.66}, "O5": {"Vzz_1e21_V_per_m2": 10.1, "asymmetry": 0.96, "isotope": "17O", "quadrupole_coupling_size_MHz": 6.25, "highest_NQR_line_MHz": 1.66}, "O6": {"Vzz_1e21_V_per_m2": -13.8, "asymmetry": 0.82, "isotope": "17O", "quadrupole_coupling_size_MHz": 8.55, "highest_NQR_line_MHz": 2.33}, "O7": {"Vzz_1e21_V_per_m2": -14.6, "asymmetry": 0.03, "isotope": "17O", "quadrupole_coupling_size_MHz": 9.03, "highest_NQR_line_MHz": 2.71}}}, "structure": {"cell": {"a": 14.808, "b": 10.304, "c": 9.176, "beta": 101.8}, "sites": [["K", "8f", 0.2567, 0.0933, 0.1272], ["Zr", "4e", 0, 0.3217, 0.25], ["H", "8f", 0.0742, 0.2036, 0.9356], ["H", "8f", 0.1134, 0.1523, 0.8016], ["C", "8f", 0.0505, 0.4849, 1.0009], ["C", "8f", 0.0946, 0.1493, 0.5072], ["C", "8f", 0.1589, 0.1516, 0.3946], ["O", "8f", 0.023, 0.2221, 0.4667], ["O", "8f", 0.0812, 0.4723, 0.3918], ["O", "8f", 0.0928, 0.4204, 0.108], ["O", "8f", 0.1129, 0.0837, 0.6207], ["O", "8f", 0.1234, 0.2123, 0.2731], ["O", "8f", 0.13, 0.1996, 0.8951], ["O", "8f", 0.2348, 0.1003, 0.421]], "relaxed_in": "r²SCAN+rVV10", "starting_structure": "a calculated one from the Materials Cloud three-dimensional crystals database, as copied in the data set Massive Atomic Diversity"}, "ground_state": {"method": "r²SCAN+rVV10", "program": "dft", "energy_above_hull_meV_per_atom": 57, "magnetic_order": "none"}, "notes_on_the_results": {"notes": ["Where the asymmetry is near 1, Vzz's sign and axis say little."]}, "run_times": {"this_property": ["r²SCAN+rVV10 single point with electric field gradients (54 atoms, 60 k-points): 25 s on 16 vCPUs (AMD EPYC)."]}}